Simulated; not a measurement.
{"formula": "Ca2MgCr2O8·2H2O", "space_group": "P-1", "property": "refractive index and optical absorption", "method": {"name": "r²SCAN+U by independent particles, moved to HSE06's gap, without excitons, local fields, phonons or spin–orbit coupling", "program": "dft", "known_error": "We have no test on magnets, and in our tests on 54 other crystals with direct gaps over 1.2 eV, it missed the refractive index measured below the gap by 3% on average."}, "notes": ["The onsets share the error of HSE06's gap. In our tests on 44 magnetic insulators of 3d metals, HSE06 missed the measured gap, mostly an edge of absorption, by 0.7 eV on average, and was usually too wide.", "Coordinates of k are in the reciprocal axes of the conventional cell.", "The remaining notes are on the crystal's structure and ground state.", "r²SCAN+U can choose the wrong magnetic order, or give one to a crystal that really has none."], "caution": "Some of these results are doubtful; see the notes after them.", "structure": {"cell": {"a": 5.551, "b": 5.867, "c": 6.96, "alpha": 107.97, "beta": 96.84, "gamma": 109.28}, "sites": [["Ca", "2i", 0.3444, 0.6989, 0.2272], ["Mg", "1a", 0, 0, 0], ["Cr", "2i", 0.3323, 0.6635, 0.7537], ["O", "2i", 0.0747, 0.6619, 0.8717], ["O", "2i", 0.0773, 0.9548, 0.2752], ["O", "2i", 0.2879, 0.3518, 0.6162], ["O", "2i", 0.355, 0.8446, 0.6091], ["O", "2i", 0.3983, 0.2446, 0.0489], ["H", "2i", 0.0752, 0.1578, 0.6884], ["H", "2i", 0.1625, 0.1191, 0.4006]], "relaxed_in": "r²SCAN+U (U = 1 eV on Cr)", "starting_structure": "a calculated one from the Open Quantum Materials Database"}, "values": {"refractive_index_at_long_wavelengths": 1.9, "electronic_permittivity": 3.6, "refractive_index_at_589_nm": 1.96, "refractive_index_at_589_nm_by_polarisation": {"at 8° from a": 1.91, "at 51° from c": 1.95, "at 36° from b": 2.03}, "birefringence_at_long_wavelengths": 0.101, "birefringence_at_589_nm": 0.125, "abbe_number": null, "onset_of_direct_absorption_at_1_per_μm_eV": 2.45, "onset_above_band_gap_eV": 0.06, "onset_of_direct_absorption_at_10_per_μm_eV": 4.74, "direct_absorption_at_589_nm_per_μm": 0, "efficiency_of_an_ideal_solar_cell_0.5_μm_thick_by_direct_absorption_percent": 8.6}, "ground_state": {"method": "r²SCAN+U", "program": "dft", "energy_above_hull_meV_per_atom": 47, "magnetic_order": "ferromagnetic", "kind_of_order_is_decided_in_this_method": false}, "notes_on_the_results": {"notes": ["Every transition is moved up by 1.74 eV, which makes the least direct gap 2.43 eV, as in HSE06. The band gap in HSE06 is 2.39 eV, and without phonons nothing is absorbed between the two.", "The transition across r²SCAN+U's least direct gap, at a point near k = (0.19, 0.25, −0.41), is forbidden or nearly so: its Kane energy 2|p|²/m is under 0.01 eV. No transition at that point up to 3.0 eV higher has a mean Kane energy of 1 eV.", "Some polarisation reaches 1 per μm at 2.43 eV, and at 2.51 eV all of them do, a spread of 0.08 eV. The first polarisation lies at 9° from c and the last at 26° from a, 83° apart.", "Up to 9 eV, the mean ε₂, smoothed by 0.1 eV, has peaks of 0.51 at 2.7 eV, 2.0 at 5.0 eV, 2.1 at 5.8 eV and 4.2 at 7.1 eV.", "The mean index rises by 0.0793 from 656 to 486 nm, for an Abbe number of 12.2, which doesn't count, since the crystal absorbs at or near those wavelengths.", "Sunlight (AM1.5G) offers 7.7 mA/cm² above the band gap of 2.39 eV, of which a film 500 nm thick on a mirror, with no reflection at its front, absorbs 4.5. With only the radiative loss of a perfect absorber with that gap, a film's efficiency would be 8.6%. That is as uncertain as the absorption near the edge.", "The shift exceeds the gap that it corrects, so the strength of the absorption near the edge is uncertain. Where that absorption is strong, the index is uncertain too, even at long wavelengths. In a magnet one shift for all transitions is crude, and those within an ion's own shell, which colour many such crystals, are missing.", "The remaining notes are on the crystal's structure and ground state.", "The magnetic order is undecided, since the lowest states are too close to rank with confidence.", "The gap depends on the order: in r²SCAN+U and on the same k-points, another state, with opposed spins and no net moment, has a gap that is 0.13 eV wider.", "In our tests on oxides of tetravalent or pentavalent Cr, so narrow a gap in r²SCAN with a U was typically a quarter of HSE06's. So it may be several times too narrow, though the only one that we could set against measurement was too wide."]}, "run_times": {"this_property": ["HSE06 single point with band energies (19 atoms, 48 k-points, bands at 6 k-points, spin-polarised): 70 s on 16 vCPUs (Intel Xeon).", "r²SCAN+U single point with independent-particle optics (19 atoms, 240 k-points, 120-point k-mesh for the optics, 130 bands, k·p interpolation between the k-points, spin-polarised): 74 s on 16 vCPUs (Intel Xeon).", "r²SCAN+U single point with independent-particle optics (19 atoms, 240 k-points, 1 k-point for the optics, 44 empty bands, spin-polarised): 72 s on 16 vCPUs (Intel Xeon).", "Together these used 58 vCPU-minutes."]}}